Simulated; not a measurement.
{"series": "The residual resistivity of Mo (bcc) with N between the sites", "what_changes": "their number", "about": "These values are gathered from the members' own records, and the series may have further members that aren't given here. A pair of members is compared in the methods that have both. The methods disagree on it if two put it in opposite orders, each by more than any stated margin, and it's otherwise too close to tell if one is within that margin. Signs are counted likewise. A percentage is null where the mean size is within the margin. Agreement between methods doesn't show that they're right.", "quantities": [{"quantity": "the residual resistivity, in µΩ·cm", "methods_and_checks": ["The Kubo–Greenwood formula on plane-wave DFT in VASP, with our own extrapolation from an added scattering rate η to none, in three random supercells of about 200 sites, with their atoms at rest after relaxations by a learned potential and then PBEsol. That potential alone chose the place between the sites. The cells' scatter leaves a value unsure by several per cent or more, in all the methods alike, so close members' order is unsure. We didn't calculate whether a crystal would hold so much disorder. We compared about 680 of our results with about 3 defects for each 100 sites, in PBEsol, with the dilute limit by another method and program, which they needn't match exactly. In hosts with ample carriers, about 530 defects with no spin gave a median of 0.99 times that limit, with four fifths between 0.78 and 1.22 times, and all between 0.3 and 2.5. Another 70 weak scatterers, whose limit is under 5 µΩ·cm, gave 0.8 to 2.3 times, and 34 that were run with spin 0.2 to 1.9. In semimetals and other hosts with few carriers, 46 gave 0.1 to 3.3 times. That leaves out the cases that we call unresolved and ten whose guests lay in another place, and no larger amount was compared. The functionals share these errors, so their spread is no bound on them. This method narrowly passed its lab check on crystals. r²SCAN (or PBEsol, for three with moments) was off by a factor of 1.32 on average, where our limit for passing is 1.35, against the measured residual resistivities of 21 crystals with 2 to 26% of vacancies or solutes. It gave 0.6 to 1.3 times the measured value, but 3.5 times for one nitride whose perfect crystal is unstable. It put in the right order all ten pairs that differ only in amount, and whose measured values differ by over 20%. None had interstitials or exchanged atoms, and none was of NiAl, TiN, Ru, Mo, Rh or Ir."], "members": [{"member": "3.0 for each 100 of all its sites", "r²SCAN": 20.1, "PBEsol": 19.3, "LDA": 19.0}, {"member": "6.0 for each 100 of all its sites", "r²SCAN": 35.9, "PBEsol": 34.6, "LDA": 34.2}, {"member": "12.0 for each 100 of all its sites", "r²SCAN": 61.0, "PBEsol": 59.1, "LDA": 58.5}], "agreement": {"margin": 2.0, "all methods": {"on_each_member's_sign": {"agree": 3, "disagree": 0}, "on_each_pair's_order": {"agree": 3, "disagree": 0}}, "PBEsol against r²SCAN": {"on_each_member's_sign": {"agree": 3, "disagree": 0}, "on_each_pair's_order": {"agree": 3, "disagree": 0}, "mean_difference": -1.33, "mean_absolute_difference_as_percent_of_the_mean_size": 3.4, "mean_absolute_difference_in_changes_between_members_as_percent_of_their_mean_size": 2.7}, "LDA against r²SCAN": {"on_each_member's_sign": {"agree": 3, "disagree": 0}, "on_each_pair's_order": {"agree": 3, "disagree": 0}, "mean_difference": -1.77, "mean_absolute_difference_as_percent_of_the_mean_size": 4.5, "mean_absolute_difference_in_changes_between_members_as_percent_of_their_mean_size": 3.4}}}]}